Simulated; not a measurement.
{"formula": "Ca3Mg2Pd4", "space_group": "C2/m", "property": "optical response and colour of a metal", "method": {"name": "r²SCAN", "program": "dft", "known_error": "In our tests on 21 metals, its reflectance near 633 nm missed the measured one by 4 percentage points in the median, but by 19 to 28 in copper, TiN and AuAl₂, and in an earlier test by 38 in VN."}, "notes": ["The spectrum is that of independent particles, without local fields or spin–orbit coupling. The free electrons' damping isn't calculated, but taken as 0.1 eV. The transitions between bands are smeared by 0.1 eV, and their lifetimes, which would smooth peaks and dips, are left out.", "A reflectance is a flat surface's at normal incidence, and the colour is that of its mirror reflection in daylight. They and ε are means over polarisations. The film is free-standing and has that mean ε, and the sunlight is AM1.5G. The sphere is far smaller than the wavelength, and a value for a range is a mean over photon energy.", "The lowest plasmon is taken as the first energy at which ε₁ rises through zero with an ε₂ under 2, or under 5 if that zero is sharp. The strongest peak of energy loss can lie far higher."], "values": {"unscreened_plasma_energy_of_free_electrons_eV": 4.72, "least_unscreened_plasma_energy_over_polarisations_eV": 3.9, "polarisation_of_plasmon_and_onset": "in the direction in which the crystal conducts best", "lowest_plasmon_eV": 7.34, "interband_onset_eV": null, "reflectance_percent": {"450 nm": 44, "550 nm": 53, "633 nm": 62, "650 nm": 63}, "permittivity_at_633_nm": {"ε1": -6.0, "ε2": 8.7}, "interband_ε2": {"0.5 eV": 69, "0.75 eV": 35, "1 eV": 19, "1.25 eV": 12, "1.5 eV": 9.2, "2 eV": 8.3, "3 eV": 6.6, "5 eV": 3.9}, "plasmonic_quality_−ε1/ε2_at_633_nm": 0.69, "colour_CIELAB": {"L*": 79, "a*": 4, "b*": 10, "C*": 11}, "sunlight_absorbed_by_an_opaque_piece_percent": 35, "daylight_through_a_10_nm_film_percent": 47, "width_of_hyperbolic_range_eV": 0.0, "absorption_of_a_small_sphere_in_water_um2_per_um3": {"400 to 700 nm": 33, "700 to 1350 nm": 6.5}, "mean_interband_ε2_from_800_to_2500_nm": 25}, "structure": {"cell": {"a": 10.393, "b": 4.392, "c": 8.818, "beta": 97.94}, "sites": [["Ca", "2a", 0, 0, 0], ["Ca", "4i", 0.3749, 0, 0.6145], ["Mg", "4i", 0.3213, 0, 0.2148], ["Pd", "4i", 0.0881, 0, 0.631], ["Pd", "4i", 0.2771, 0, 0.9093]], "relaxed_in": "r²SCAN", "starting_structure": "a calculated one from the Alexandria database"}, "ground_state": {"method": "r²SCAN", "program": "dft", "energy_above_hull_meV_per_atom": 44, "magnetic_order": "none"}, "notes_on_the_results": {"notes": ["The free electrons' plasma energy is 4.72 eV (5.1 at 45° from c, 5.1 along b and 3.9 at 37° from a). The plasmon is given for light polarised in the direction in which the crystal conducts best. With the transitions between bands, the lowest plasmon lies at 7.34 eV, where that polarisation's ε₁ rises through zero and ε₂, with the free electrons' part, is 1.4.", "For light polarised in the direction in which the crystal conducts best, the ε₂ of the transitions between bands is already over 1 at 0.3 eV, the lowest energy that is looked at, so no onset is given. A clear window, in which it stays under 1 just above the plasmon, is looked for only where the plasmon lies under 5 eV.", "At 633 nm, by axis, ε is −8.9 + 7.8i at 28° from c, −8.2 + 5.5i along b and −0.98 + 13i at 20° from a. Depending on the polarisation, the reflectance runs from 48 to 71%, a contrast of 23 points.", "The absorption of a small sphere of it in water has no strong, clear peak between 0.5 and 5 eV, but rises to 110 μm² per μm³ by 5 eV. The sphere's plasmon needs ε₁ near −3.5 and a small ε₂.", "From 2.65 eV to 4.03 eV, ε₁ is negative for one polarisation and positive for another, and that is the widest of several such stretches. But to count as hyperbolic it has to be larger in size than ε₂ in both, and no such range is 0.05 eV wide. Within that stretch it comes nearest at 3.32 eV, where ε is −3.5 + 5.5i at 35° from c and 1.3 + 7.1i at 27° from a."]}, "run_times": {"this_property": ["r²SCAN single point with independent-particle optics (9 atoms, 300 k-points, 155 bands, k·p interpolation between the k-points): 2.9 min on 4 vCPUs (AMD EPYC)."]}}